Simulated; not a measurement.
{"fragment": "OOH", "formula": "HO2", "covered_by": "CH2CHCH2*, 3 in the cell, or 2.9 a nm²", "face": "Ru(0001)", "about": "Part of a network of reactions for the thermal atomic layer deposition of Ru on itself. The slab was cut from the crystal at rev-vdW-DF2's lattice (a = 2.711, c = 4.276 Å), and is 6.4 Å thick, with its lowest 50% of atoms held. In rev-vdW-DF2's tests of this slab with Cl, CO and an adatom, a finer k-mesh than the energies' moved an energy of adsorption by up to 0.01 eV (0.5%), a wider cell (where the site was the same) by 0.01 eV (0.6%), and more held layers by 0.07 eV (3.3%), where the percentages are of those energies' mean size.", "method": "Plane-wave PAW DFT in our DFT code. rev-vdW-DF2 made the structures and vibrations, from starts that learned potentials proposed, and r²SCAN+rVV10, optB88-vdW and RPBE are single points on those structures. optB88-vdW is close kin to rev-vdW-DF2, so their agreement shows little. RPBE has no dispersion, so it binds large fragments too weakly, to the slab and to each other. A star marks what is adsorbed. Energies are electronic, with no zero-point energy unless they say so. PET-MAD ran with D3 dispersion. The slab is Ru64, with its lowest 32 atoms held, in a cell of 1.02 nm² by 22.5 Å, with a dipole correction. Its k-mesh is 2×2 shifted for structures and 3×3 shifted for energies, which are extrapolated from a Gaussian smearing of 0.2 eV. Each energy had a search for lower electronic states. rev-vdW-DF2's also tested for a magnet, and the other methods have spin only where it found one. In a bond or a structure the slab's atoms are marked (s) and the layer's (l), and z is from the slab's highest atom under the layer alone. Atoms count as bonded within 1.22 times the sum of their covalent radii plus 0.1 Å, and hollows of different stacking aren't told apart. Wavenumbers are with the slab held still, so by the reduced mass the stretch of a bond to one of its atoms is too low, by up to about half where that atom is much the lighter. The layer is held still too, so the stretch of a heavy atom's bond to one of its light atoms can be several times too low. The layer's copies are spectators, and whatever the equation names is added to them. Every structure has that same count, which stay whole on the slab but are arranged anew, and its energy is taken against the layer alone, as its own search arranged it, which needn't be the lowest way. What is added can squeeze the spectators into the rest of a small cell, which can cost more than on a wide face at this coverage. Only a metal atom that is added, bare or in a complex, may bond to spectators, and not if one of its ligands is their like. Any other bond to one counts as another species, and so as another step. Whether such a layer would form, or last at a process's temperature, isn't tested here.", "the_layer_alone_in_rev-vdW-DF2": {"copies_by_their_bonds": {"C to 1 Ru (×3)": 2, "C to 1 Ru; C to 2 Ru (×2)": 1}}, "known_errors": ["Against 9 binding energies of H, O and small molecules on Ru, Rh and Ir, derived from measurements, the mean absolute error was 0.33 eV (29% of the mean size) in rev-vdW-DF2, 0.49 (43%) in r²SCAN+rVV10, 0.33 (29%) in optB88-vdW and 0.29 (25%) in RPBE. In rev-vdW-DF2, all of them were too strong. RPBE's error is mostly that of NH₃ and two alkanes, which it binds too weakly or not at all. In rev-vdW-DF2, 7 differences between them of over 0.2 eV (0.61 on average) were 25% off, and 100% had the right sign. So rev-vdW-DF2 missed our pass mark (0.2 eV and 25%, with differences under 50% off and 85% right in sign). Trends between faces are barely tested. No measured case had a halogen, a precursor or a large ligand, or was on Mo or a compound.", "That check is of clean faces. Among spectators only two values were checked, water's binding among O on Ru and CO's barrier to burning among O on Rh (with 0.44 of a layer, against the measured 0.5), and the mean absolute error was 0.18 eV (20% of the mean size) in rev-vdW-DF2, 0.33 (37%) in r²SCAN+rVV10, 0.18 (21%) in optB88-vdW and 0.27 (30%) in RPBE. These are too few for a pass.", "A lower arrangement may exist. A fragment that is no step's reactant has seldom had such a start.", "Of 161 random states and tops on covered faces, a search twice as long from another seed found one lower by over 0.1 eV for 29 (18%), by 1.12 eV at most, and only a higher one for 25. It found one for 1 of the 2 that had none.", "In 14 random cases with no spin in the narrower cells, VASP's r²SCAN+rVV10 gave the saddles' heights over their two ends within 0.008 eV of this program's on average (1.0% of their mean size), and 0.04 eV at worst."], "search": "The learned potential PET-MAD relaxed 72 starts, and then 32 changes to the lowest. One more had DFT's state on the clean face, held while the spectators settled. Some were set aside, as it broke up (51 starts); a spectator broke up (15 starts); it bonded to a spectator (1 start). Another learned potential relaxed the lowest again. DFT relaxed 4 of the proposed structures.", "reaction": "2 H2O(g) → OOH* + 1.5 H2(g)", "its_energy_eV": {"covered": {"rev-vdW-DF2": 2.92, "r²SCAN+rVV10": 3.03, "optB88-vdW": 2.85, "RPBE": 3.78, "range": "0.93 eV, 30% of their mean size (0.18 eV without RPBE)", "signs": "agree"}, "clean": {"rev-vdW-DF2": 2.63, "r²SCAN+rVV10": 2.83, "optB88-vdW": 2.52, "RPBE": 3.23}}, "rise_from_the_clean_face_eV": {"rev-vdW-DF2": 0.3, "r²SCAN+rVV10": 0.19, "optB88-vdW": 0.33, "RPBE": 0.55, "range": "0.36 eV, 105% of their mean size (0.14 eV without RPBE)", "signs": "agree"}, "in_rev-vdW-DF2": {"bonded": "O to 1 Ru", "bonded_on_the_clean_face": "O to 3 Ru", "bonds_to_the_slab_Å": {"O1–Ru(s)": [1.96]}, "own_bonds_Å": {"O1–O2": 1.54, "O2–H3": 0.98}, "bader_charge_e": -0.62, "bader_charges_e": {"O1": -0.52, "O2": -0.63, "H3": 0.53}, "work_function_eV": {"the_layer_alone": 3.92, "with_it": 3.76}, "wavenumbers_cm-1": "109 122 158 227 240 330 512 1170 3600", "to_the_nearest_spectators_Å": ["O1–H(l) 2.09", "O2–H(l) 2.23", "O2–H(l) 2.43"], "structure_Å": "O1 0.00 0.00 1.94; O2 1.20 -0.39 2.82; H3 0.79 -0.22 3.69; Ru(s) 0.26 0.16 0.01; H(l) -1.95 0.35 2.62; H(l) 2.75 1.12 2.27; H(l) 0.22 -2.58 2.40"}, "doubts": ["Some of these results are doubtful; see the notes after them."], "notes_on_the_results": {"doubts": ["In rev-vdW-DF2 3 of 4 starts of OOH* didn't stay as they were. The lowest of those became OH* + O*, 3.41 eV below the given state, which may be short-lived.", "OOH* on the clean face has no bond to the surface, but a Bader charge of -0.75 e in rev-vdW-DF2. The energy of such a transfer of charge depends on the cell's area, and these functionals tend to overstate it.", "In rev-vdW-DF2 1 of 3 starts of OOH* on the clean face didn't stay as they were. The lowest of those became OH* + O*, 3.61 eV below the given state, which may be short-lived."]}, "run_times": ["a search for a fragment's layers with the learned potential PET-MAD (136 atoms): 3,846 s on 16 vCPUs (AMD EPYC).", "anneals by molecular dynamics, and relaxations with a learned potential, and not DFT (88 atoms): 125 s on one shared H100.", "relaxations with a learned potential, and not DFT, 2 runs (88 to 91 atoms): 2 to 3 s each on one shared H100.", "rev-vdW-DF2 relaxation of a slab in our DFT code, 8 runs (88 to 91 atoms): 64 to 423 s each on 16 vCPUs (AMD EPYC, Intel Xeon).", "rev-vdW-DF2 single point on a slab in our DFT code, with a search for lower electronic states, 4 runs (88 to 91 atoms): 33 to 490 s each on 16 vCPUs (AMD EPYC, Intel Xeon).", "a search for a fragment's poses with the learned potential PET-MAD (67 atoms): 261 s on 16 vCPUs (AMD EPYC).", "a search for a fragment's poses among spectators with the learned potential PET-MAD (91 atoms): 533 s on 16 vCPUs (AMD EPYC).", "a search for spectators' places around a held fragment with the learned potential PET-MAD (91 atoms): 108 s on 16 vCPUs (AMD EPYC).", "r²SCAN+rVV10 single point on a slab in our DFT code, with a search for lower electronic states, 2 runs (88 to 91 atoms): 179 to 499 s each on 16 vCPUs (Intel Xeon).", "optB88-vdW single point on a slab in our DFT code, with a search for lower electronic states, 2 runs (88 to 91 atoms): 71 to 106 s each on 16 vCPUs (Intel Xeon).", "RPBE single point on a slab in our DFT code, with a search for lower electronic states, 2 runs (88 to 91 atoms): 78 to 117 s each on 16 vCPUs (Intel Xeon).", "rev-vdW-DF2 force constants of an adsorbate by finite differences in our DFT code (91 atoms): 217 s on 16 vCPUs (AMD EPYC)."]}